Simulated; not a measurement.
{"formula": "WIr3", "space_group": "P6_3/mmc", "property": "lattice thermal conductivity", "of": {"temperature_K": 300}, "method": {"name": "the phonons' Boltzmann equation with three-phonon, four-phonon and isotope scattering but none by electrons, and wave-like tunnelling between branches, on forces from r²SCAN", "program": "The DFT code, phono3py 4.13 and FourPhonon 1.3, with our own scripts for the force constants", "known_error": "In our test on six metals, against the lattice's part in published calculations that have the electrons' scattering, three came within 15% and three were about 2 to 4 times too high, and four carbides and nitrides that we checked for their high values were 4 to 9 times too high."}, "notes": ["The conductivity is a mean over directions, for the perfect lattice as it is at 0 K, whether or not that survives to this temperature.", "The force constants were fitted to the forces in 78 randomly displaced supercells, without the long-range forces of Born charges, which need a gap.", "In r²SCAN the crystal has no gap, or one of under 0.1 eV. Heat that electrons carry, which is most of a good metal's, is left out, and so is their scattering of phonons. In our test, InAs, InSb and black phosphorus, whose calculated gaps are under 0.1 eV, came within 13% of their measured conductivities. Cu, TiC and θ-TaN came within 15% of the lattice's part in published calculations that have that scattering, but W was 4 times as high. Al was about 2 to 3.5 times as high as published even without it.", "The strongest bonds set the cubic forces' share, which says little of a loosely held atom.", "The carriers' medians are weighted by the heat that each mode carries, and that of the free path needn't be the product of the other two. These medians follow whichever modes still carry the heat, so more scattering can raise them.", "Branches are counted from the lowest at each wavevector.", "The phonons' mesh has 1,573 wavevectors, and a listed mode's share of the heat is that of all its equivalent wavevectors together. The modes nearest Γ also stand for the longer waves that the mesh misses, so their shares, and those of the lowest frequencies, depend on the mesh. The four-phonon rates are sampled at random, so the lifetime and share of a mode that is scattered mostly that way can be far off.", "Tunnelling between branches is in the conductivity, and is left out of the shares of the heat and of the medians. Tunnelling isn't calculated again for any figure in grains, with one isotope or without four-phonon scattering.", "The grains' walls are taken to scatter every phonon.", "The heat capacity and the diffusivity too are the vibrations' alone.", "The supercells' electrons are smeared by 0.2 eV, which weakens any anomaly that comes from the Fermi surface.", "Wavevectors q are in the reciprocal axes of the conventional cell.", "The values leave out spin–orbit coupling."], "caution": "Some of these results are doubtful; see the notes after them.", "structure": {"cell": {"a": 5.507, "c": 4.399}, "sites": [["W", "2c", "1/3", "2/3", 0.25], ["Ir", "6h", 0.8336, 0.6672, 0.25]], "relaxed_in": "r²SCAN", "starting_structure": "a measured one from the Crystallography Open Database"}, "values": {"conductivity_W_per_m_K": 25, "conductivity_by_axis_W_per_m_K": {"a": 20, "b": 20, "c": 34}, "isotopically_pure_conductivity_W_per_m_K": 26, "conductivity_in_100_nm_grains_W_per_m_K": 17, "lattice_thermal_diffusivity_mm2_per_s": 9.1, "isochoric_heat_capacity_MJ_per_m3_K": 2.74, "heat_carriers": {"median_free_path_nm": 38, "median_speed_km_per_s": 1.6, "median_lifetime_ps": 25, "percent_of_heat_capacity_that_carries_half_the_heat": 10}, "frequency_below_which_heat_is_carried_cm-1": {"50%": 127, "90%": 164}, "percent_of_heat_by_frequency_cm-1": {"0 to 40": 6, "40 to 60": 5, "60 to 80": 7, "80 to 100": 10, "100 to 120": 15, "120 to 140": 24, "140 to 160": 21, "160 to 180": 10, "over 180": 3}, "percent_of_heat_by_branch": {"1": 9, "2": 11, "3": 15, "4": 4, "5": 5, "6": 6, "7 to 24": 49}, "modes_that_carry_the_most_heat": [{"branch": 3, "at": "q = (1/11, 0, 1/13)", "equivalent_wavevectors": 12, "frequency_cm-1": 46, "speed_km_per_s": 5.2, "lifetime_ps": 35, "percent_of_heat": 1.6}, {"branch": 3, "at": "q = (1/11, 0, 0)", "equivalent_wavevectors": 6, "frequency_cm-1": 35, "speed_km_per_s": 5.4, "lifetime_ps": 52, "percent_of_heat": 1.5}, {"branch": 3, "at": "q = (2/11, 1/11, 2/13)", "equivalent_wavevectors": 24, "frequency_cm-1": 103, "speed_km_per_s": 4.1, "lifetime_ps": 26, "percent_of_heat": 1.1}, {"branch": 3, "at": "q = (2/11, 1/11, 1/13)", "equivalent_wavevectors": 24, "frequency_cm-1": 91, "speed_km_per_s": 4.5, "lifetime_ps": 18, "percent_of_heat": 1.0}, {"branch": 6, "at": "q = (3/11, 1/11, 2/13)", "equivalent_wavevectors": 24, "frequency_cm-1": 126, "speed_km_per_s": 3.2, "lifetime_ps": 33, "percent_of_heat": 0.9}, {"branch": 9, "at": "q = (3/11, 1/11, 3/13)", "equivalent_wavevectors": 24, "frequency_cm-1": 140, "speed_km_per_s": 3.2, "lifetime_ps": 31, "percent_of_heat": 0.8}, {"branch": 7, "at": "q = (3/11, 2/11, 1/13)", "equivalent_wavevectors": 24, "frequency_cm-1": 131, "speed_km_per_s": 3.1, "lifetime_ps": 29, "percent_of_heat": 0.8}, {"branch": 3, "at": "q = (3/11, 0, 1/13)", "equivalent_wavevectors": 12, "frequency_cm-1": 102, "speed_km_per_s": 4.3, "lifetime_ps": 30, "percent_of_heat": 0.7}], "heat_capacity_weighted_anharmonic_linewidth_percent_of_frequency": 0.24, "cubic_forces_at_classical_thermal_displacements_percent_of_harmonic": 13, "four_phonon_percent_of_heat_carrying_phonons_scattering": 19, "tunnelling_percent_of_conductivity": 1}, "ground_state": {"method": "r²SCAN", "program": "dft", "energy_above_hull_meV_per_atom": 0, "magnetic_order": "none"}, "notes_on_the_results": {"notes": ["Its phonons live so long that scattering by electrons, which is left out, may well dominate. So the conductivity may be several times too high, and fall too fast with temperature.", "The conductivity would be 29% higher without four-phonon scattering, and 5% lower in the relaxation-time approximation.", "Our own correction for the longest sound waves, which phono3py's mesh samples poorly, gives 3% of the conductivity.", "A separate calculation of its harmonic spectrum, by frozen waves, found no imaginary mode at its own wavevectors."]}, "run_times": {"this_property": ["Drawing of randomly displaced supercells: 1 s on 4 vCPUs (AMD EPYC).", "r²SCAN single point, 82 runs: from 15 s (24 atoms, 60 k-points) to 1.8 min (40 atoms, 36 k-points) on 16 vCPUs, summing to 61 min.", "phono3py and FourPhonon, phonon Boltzmann transport with three-phonon scattering and randomly sampled four-phonon processes, after a fit of force constants to given forces (8 atoms, 1,573 three-phonon q-points): 2.8 min on 16 vCPUs (Intel Xeon).", "Together these used 17 vCPU-hours."]}}